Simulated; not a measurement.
{"formula": "MgNb2O6", "space_group": "Pbcn", "property": "point defect", "of": {"defect": "O vacancy", "site": ["O", "8d", 0.0793, 0.1154, 0.5904]}, "method": {"name": "r²SCAN supercell at one k-point, searched from several starting structures in PBEsol, relaxed in VASP, given its energies by single points in our DFT code, corrected for its size, and set against HSE06's band edges, with VASP's changes of energy in a larger supercell of 288 atoms", "program": "VASP 6.6.1 for the supercells' structures, with our DFT code for their energies, our DFT code for the band edges and the permittivity, and pydefect 0.10.1 for the correction", "known_error": "Seven anion vacancies' levels were 0.6 eV from measured ones on average; formation energies were 0.5 eV off for Schottky and Frenkel pairs, nearly all in halides, and a like calculation of neutral oxygen vacancies was 0.8 eV off; those tests had no larger supercell. All those tests but the oxygen vacancies' had VASP's energies for the supercells, and not our DFT code's. The cells weren't relaxed again in our DFT code, which would usually change the energies only slightly. A capture's relaxation and emission peak are more sensitive to that."}, "notes": ["The remaining notes are on the crystal's structure and ground state.", "In a wide-gap oxide of Ti, V, Nb, Ta, Mo or W, the gap in r²SCAN is typically 0 to 15% below the measured edge of absorption, by our tests."], "caution": "Some of these results are doubtful; see the notes after them.", "structure": {"cell": {"a": 14.218, "b": 5.716, "c": 5.028}, "sites": [["Mg", "4c", 0, 0.1655, 0.25], ["Nb", "8d", 0.1597, 0.3161, 0.748], ["O", "8d", 0.0793, 0.1154, 0.5904], ["O", "8d", 0.0958, 0.3948, 0.0714], ["O", "8d", 0.2444, 0.375, 0.4202]], "relaxed_in": "r²SCAN", "starting_structure": "a measured one from the Crystallography Open Database"}, "values": {"host_band_gap_eV": 5.2, "stable_charges": [2, 1, 0], "further_charges_may_be_stable": true, "transition_levels": [{"charges": "+2/+1", "above_valence_band_eV": 3.73, "below_conduction_band_eV": 1.47, "kind": "electron localised at the defect"}, {"charges": "+1/0", "above_valence_band_eV": null, "below_conduction_band_eV": null}], "formation_energy_with_fermi_level_at_valence_band_top_eV": {"+2": -5.53, "+1": -1.8, "0": 2.55}, "formation_energy_with_fermi_level_in_mid_gap_eV": -0.33, "growth_for_these_energies": {"favours_the_defect": "most", "chemical_potentials_from_elements_at_0_K_eV": {"O": -3.84}, "in_equilibrium_with": ["solid MgNb₂O₄ from our own calculations"]}, "opposite_growth": {"chemical_potentials_from_elements_at_0_K_eV": {"O": -1.1}, "in_equilibrium_with": ["O₂ gas at 1000 K and 1 bar"], "adds_to_formation_energy_eV": 2.74}, "unpaired_electrons": {"+2": 0, "+1": 1, "0": 2}, "capture_of_a_carrier": {"charge_before": 1, "captures": "hole", "zero_phonon_line_eV": 3.73, "relaxation_energy_eV": 0.98, "mean_phonon_energy_meV": 77, "huang_rhys_factor": 12.7, "classical_barrier_to_nonradiative_capture_eV": 1.91, "emission_peak_if_radiative_eV": 2.75, "emission_width_at_300_K_eV": 0.68}}, "ground_state": {"method": "r²SCAN", "program": "our DFT code", "energy_above_hull_meV_per_atom": 0, "magnetic_order": "none"}, "notes_on_the_results": {"notes": ["Charges from +2 to −2 were calculated, in a supercell of 144 atoms whose images lie 11.4 Å apart. There, at one mean-value k-point, away from Γ, VASP relaxed 33 defect structures with PBEsol, and then, with r²SCAN, the best at each charge that the defect held. A relaxation stops, often at its first step in the second functional, once it is predicted to gain under 4 meV more in the first or 8 meV in the second, and that gain is counted. One that runs out of steps may have up to 50 meV left. The size correction (after Kumagai and Oba) uses a static permittivity of 14 to 32 by axis. Each of three sites of O had its own search through the charges. The numbers here are for the site O1, on which the defect costs least in r²SCAN, to within 0.1 eV, in mid-gap.", "Aligned by the mean electrostatic potential, HSE06's valence-band top lies 0.74 eV below r²SCAN's, and its conduction-band bottom 0.42 eV above r²SCAN's, whose gap is 4.05 eV with the supercell's settings. Unless it is said below, a deep level stays put while those edges move, so its depth changes by that edge's shift.", "The formation energies and levels are from single points in our DFT code with r²SCAN, at the same k-point, on the structures that VASP relaxed: the perfect cell's and the defect's at charges of +2, +1, 0, −1 and −2, and also as the trapped electron distorts it. The elements' energies are our DFT code's too, as the chemical potentials are. The structures, the spins, the orbitals that decide which states count, the changes in the larger supercell and the relaxation that follows a capture are VASP's. So are r²SCAN's own gap and band edges above, and the energy by which the perfect crystal traps a carrier, which therefore compares only roughly with the energies here. Any other structure's energy is VASP's, plus the two codes' difference at the nearest of those charges.", "With r²SCAN, VASP also relaxed the states that are stable or nearly so in a larger supercell, of 288 atoms whose images lie 15.2 Å apart, and corrected them likewise. That changed their energies by +0.02 eV at +2, +0.01 eV at +1, −0.03 eV at +1 with the electron trapped, −0.02 eV at 0, −0.05 eV at −1 and −0.05 eV at −2. The results include those changes, while the structures, the relaxation that follows a capture and any other state's energy are the first cell's. Counting from the valence-band top, the first cell alone gave (+2/+1) at 3.77 eV; (+1/0) unsettled at 4.34 eV.", "At the level (+2/+1) the electron is localised on a single Nb (one with 5 O neighbours). Its energy is taken from the orbital that it fills, in the distorted cell with that orbital empty, since r²SCAN would spread it out, and moves with the conduction-band bottom from r²SCAN to HSE06. The level (+1/0) isn't settled, since if the localised electron comes out too deep, it comes out too near the conduction band. The crossing (+2/0) doesn't depend on that, and lies 4.04 eV above the valence-band top.", "At a charge of +2, its nearest Nb (at first 1.80 Å away) moves about 0.55 Å outwards, and its 2 nearest Mg (at first 2.07 to 2.12 Å away) move about 0.2 Å outwards. At a charge of 0, with two unpaired electrons and 59% of the atoms' spin on one Nb, its nearest Nb (at first 1.80 Å away) moves about 0.35 Å outwards, and its 2 nearest Mg (at first 2.07 to 2.12 Å away) move about 0.2 Å outwards. At a charge of +1 the defect has the localised electron. 74% of its orbital is on one Nb. The Nb's 5 bonds to O, of 1.88 to 2.04 Å, lengthen by between 0.01 and 0.11 Å.", "At a charge of +1 the defect can capture a hole from the valence-band top, which frees 3.73 eV. The atoms then move, by 2.2 amu^½ Å in mass-weighted distance, and give 0.98 eV to phonons, so the emission peaks at 2.75 eV. Of that relaxation, 0.27 eV is the correction for the cell's size, mostly for the ions' polarisation beyond it. The motion and its forces are only those within the cell. By the forces that set off that motion, the phonons' mean energy is 77 meV, and so the Huang–Rhys factor is 13. That makes the band 0.65 eV wide at half its height in the cold, and 0.68 eV at 300 K. The two states' parabolas cross 1.9 eV up, which is the classical barrier to capture without light. Any error in HSE06's gap passes into these energies. Stiff modes rule the phonons' mean energy, so the Huang–Rhys factor is a lower bound. The hole is taken from its band's edge, though by this method it first traps itself in this crystal, by 0.61 eV, which would lower the zero-phonon line by as much. In our tests in GaN, this method's emission peaks were 0.15 to 0.9 eV too low.", "At a charge of −1, r²SCAN's own state would be stable. It is left out, since this method can't put a further electron's energy on the same footing as the trapped first one's, so the defect may well turn negative.", "The levels on the other sites are only for information, and are from r²SCAN's energies in the first supercell, counted from HSE06's valence-band top. On O2 it costs 0.29 eV more in mid-gap, and has (+2/+1) at 3.53 eV; (+1/0) at 3.89 eV; (0/−1) at 4.48 eV. On O3 it costs 0.47 eV more in mid-gap, and has (+2/+1) at 3.57 eV; (+1/0) at 3.96 eV; (0/−1) at 4.42 eV; (−1/−2) at 4.82 eV. Another site is within 0.1 eV of the cheapest somewhere in the gap, and its deepest level may differ from the reported site's by over 0.25 eV, so the real crystal may have both sites' levels.", "These further numbers aren't settled. States at a charge of −1 and −2 aren't counted, since this method can't put a further, loosely held electron on the same footing as the trapped first one. If they are counted, then by r²SCAN's own states, at +2, +1, 0, −1 and −2, without the trapped one, (0/−1) lies 0.58 eV below the conduction-band bottom, and (−1/−2) lies 0.15 eV below the conduction-band bottom. A carrier in a wide orbital is counted from its band edge there, and moves with it from r²SCAN to HSE06. The energy of so spread an electron depends on the cell. At its one k-point, the perfect crystal's lowest empty level lies 0.00 eV above the conduction-band bottom.", "By this method an electron also traps itself in the perfect crystal, by 0.65 eV, so no more than the rest of its depth binds it to the defect.", "These numbers aren't settled, and are only for information. Counted from the valence-band top, the runs put the level (+1/0) at 4.35 eV.", "O₂ is taken as no richer than at 1000 K and 1 bar, and all else is at 0 K. With the Fermi level less than 2.76 eV above the valence-band top its energy is below zero, so it would form until it had pushed the Fermi level back.", "Each charge's spin was chosen at a k-point that splits degenerate levels, and in PBEsol unless another came close there, so a higher one may be the true one. An element's sites are numbered in the order in which the structure lists them. In such a compound of Nb, HSE06's gap may be too wide as well as too narrow, and the levels' depths err with it. The edges' error also passes into the formation energies of charged states, and of those with a shallow or localised carrier."]}, "run_times": {"this_property": ["Our DFT code, r²SCAN single point (36 atoms, 24 k-points): 10 s on 4 vCPUs (AMD EPYC 9R45).", "Our DFT code, HSE06 single point with band energies (36 atoms, 18 k-points, bands at 6 k-points): 3.7 min on 16 vCPUs (AMD EPYC).", "Our DFT code, r²SCAN single point with band energies (36 atoms, 50 k-points, bands at 4 k-points): 7 s on 16 vCPUs (AMD EPYC).", "Our DFT code, r²SCAN DFPT Γ-point phonons, permittivity and Born charges with their ground state (36 atoms, 24 k-points, further k-points of its own for the field's response): 1.8 min on 16 vCPUs (Intel Xeon).", "pydefect, finite-size charge corrections, 47 runs: 2 to 7 s each on 4 vCPUs, summing to 1.9 min.", "Our DFT code, r²SCAN single point, 7 runs (1 k-point): from 59 s (143 atoms, charged cell) to 4.8 min (143 atoms, spin-polarised, charged cell) on 4 vCPUs (Intel Xeon), summing to 19 min.", "Our DFT code, r²SCAN single point with band energies (36 atoms, 50 k-points, bands at 14 k-points): 59 s on 4 vCPUs (Intel Xeon).", "Its runs, timed or not, include those on the perfect crystal, and any on an element, but not those behind its hull of competing phases."]}}